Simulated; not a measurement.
{"formula": "Pt4Cu7Au", "space_group": "P-3m1", "property": "Bader charges", "method": {"name": "r²SCAN, with Bader's analysis of the density", "program": "our DFT code", "known_error": "In our tests on over 100 crystals, our DFT code's and VASP's mean charges of an element differed by 0.01 e in the median, and by about 0.3 e at most, in perchlorates, where our DFT code's match a calculation with all the electrons."}, "notes": ["Sites are numbered by element in the order of the structure's list, and are given only where an element's atoms differ by 0.05 e or more.", "A Bader charge is not an oxidation state: in a salt it's usually smaller, and in an alloy it also counts how the atoms share the space.", "Our own script averages the atoms' charges, and gives any maximum of the density on a bond between two like atoms of a non-metal or metalloid to those atoms.", "Electrons between the atoms, as in an electride, count as an atom's unless the density has a maximum there.", "The values leave out spin–orbit coupling."], "structure": {"cell": {"a": 2.716, "c": 25.384}, "sites": [["Pt", "2d", "1/3", "2/3", 0.0838], ["Pt", "2d", "1/3", "2/3", 0.3286], ["Cu", "1a", 0, 0, 0], ["Cu", "2c", 0, 0, 0.2442], ["Cu", "2d", "1/3", "2/3", 0.5877], ["Cu", "2d", "1/3", "2/3", 0.8319], ["Au", "1b", 0, 0, 0.5]], "relaxed_in": "r²SCAN", "starting_structure": "a calculated one from the Alexandria database"}, "values": {"mean_charges_e": {"Pt": -0.34, "Cu": 0.23, "Au": -0.23}, "charges_of_unlike_sites_e": {"Cu1": 0.34, "Cu2": 0.17, "Cu3": 0.29, "Cu4": 0.17}, "mean_basin_volumes_Å3": {"Pt": 16.4, "Cu": 11.4, "Au": 16.6}}, "ground_state": {"method": "r²SCAN", "program": "our DFT code", "energy_above_hull_meV_per_atom": 54, "magnetic_order": "none"}, "run_times": {"this_property": ["Our DFT code, r²SCAN single point with Bader charges (12 atoms, 648 k-points): 28 s on 4 vCPUs (AMD EPYC)."]}}